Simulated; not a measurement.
{"step": "MoBr4* → MoBr3* + Br*", "covered_by": "N(CH3)2*, 5 in the cell, or 4.0 a nm²", "face": "tetragonal MoSi₂(112)", "about": "Part of a network of reactions for the thermal atomic layer deposition of MoSi2 on itself. The slab was cut from the crystal at rev-vdW-DF2's lattice (a = 3.215, c = 7.867 Å), and is 8.3 Å thick, with its lowest 57% of atoms held and Si outermost. In rev-vdW-DF2 it had the lowest surface energy of 19 endings of 9 low-index faces that aren't polar, each in its smallest cell, at chemical potentials midway between those of the film's equilibria with its two neighbouring solids. In rev-vdW-DF2's tests of this slab with Cl, CO and an adatom, a finer k-mesh than the energies' moved an energy of adsorption by up to 0.02 eV (1.8%), a wider cell (where the site was the same) by 0.03 eV (2.3%), and more held layers by 0.09 eV (7.4%), where the percentages are of those energies' mean size. Its outer atoms shift off their symmetric places, in patterns that lie within 0.02 eV a cell of one another. The film is taken to be this form of the crystal, though it may grow in another, or be amorphous.", "method": "Plane-wave PAW DFT in our DFT code. rev-vdW-DF2 made the structures and vibrations, from starts that learned potentials proposed, and r²SCAN+rVV10, optB88-vdW and RPBE are single points on those structures. optB88-vdW is close kin to rev-vdW-DF2, so their agreement shows little. RPBE has no dispersion, so it binds large fragments too weakly, to the slab and to each other. A star marks what is adsorbed. Energies are electronic, with no zero-point energy unless they say so. PET-MAD ran with D3 dispersion. The slab is Mo24Si60, with its lowest 48 atoms held, in a cell of 1.24 nm² by 25 Å, with a dipole correction. Its k-mesh is 2×2 shifted for structures and 3×3 for energies, which are extrapolated from a Gaussian smearing of 0.2 eV. Each energy had a search for lower electronic states. rev-vdW-DF2's also tested for a magnet, and the other methods have spin only where it found one. In a bond or a structure the slab's atoms are marked (s) and the layer's (l), and z is from the slab's highest atom under the layer alone. Atoms count as bonded within 1.22 times the sum of their covalent radii plus 0.1 Å, and hollows of different stacking aren't told apart. Wavenumbers are with the slab held still, so by the reduced mass the stretch of a bond to one of its atoms is too low, by up to about half where that atom is much the lighter. The layer is held still too, so the stretch of a heavy atom's bond to one of its light atoms can be several times too low. The layer's copies are spectators, and whatever the equation names is added to them. Every structure has that same count, which stay whole on the slab but are arranged anew, and its energy is taken against the layer alone, as its own search arranged it, which needn't be the lowest way. What is added can squeeze the spectators into the rest of a small cell, which can cost more than on a wide face at this coverage. Only a metal atom that is added, bare or in a complex, may bond to spectators, and not if one of its ligands is their like. Any other bond to one counts as another species, and so as another step. Whether such a layer would form, or last at a process's temperature, isn't tested here. Each reactant and product is at its lowest found, in a cell of its own with the whole layer. But MoBr4* was sought by landing the free molecule, so a lower form may lie behind a barrier. A path may pass through such a form, and the values still count from the given one.", "the_layer_alone_in_rev-vdW-DF2": {"copies_by_their_bonds": {"N to 1 Si": 5}}, "search": "The learned potential PET-MAD began 18 scans and 40 guesses with the bonds half made, tried tops in 80 further arrangements of the spectators, and refined the lowest. DFT tried 1 of its lowest paths, and a lower one may exist. Moves between sites, of the spectators too, are taken to be faster than the step.", "known_errors": ["Against 15 barriers of small molecules on Ru, Rh, Ir and NiAl, derived from measurements (three are those of functionals that match molecular beams, one of them RPBE), the mean absolute error was 0.41 eV (46% of the mean size) in rev-vdW-DF2, 0.50 (55%) in r²SCAN+rVV10, 0.35 (39%) in optB88-vdW and 0.16 (18%) in RPBE. On average rev-vdW-DF2 put the 7 from the gas 0.56 eV (77%) too low, the 5 splittings on the surface 0.29 eV (31%) too low and the 3 recombinations 0.28 eV (22%) too high. In rev-vdW-DF2, 29 differences between them of over 0.2 eV (0.87 on average) were 58% off, and 86% had the right sign. So rev-vdW-DF2 missed our pass mark (0.2 eV and 25%, with differences under 50% off and 85% right in sign). RPBE met it. Trends between faces are barely tested. No measured case had a halogen, a precursor or a large ligand, or was on Mo or a silicide.", "In all 26 whole reactions that were checked against tabulated enthalpies (of metal halides, carbonyls and RuO₄), all four methods put the way from the gaseous precursor to the film too far uphill, by a mean 1.6 to 1.9 eV a molecule (47% to 57% of the mean size). Their spread doesn't show this error, and how it's shared among the steps is unknown.", "That check is of clean faces. Among spectators only two values were checked, water's binding among O on Ru and CO's barrier to burning among O on Rh (with 0.44 of a layer, against the measured 0.5), and the mean absolute error was 0.18 eV (20% of the mean size) in rev-vdW-DF2, 0.33 (37%) in r²SCAN+rVV10, 0.18 (21%) in optB88-vdW and 0.27 (30%) in RPBE. These are too few for a pass.", "A lower arrangement may exist. A fragment that is no step's reactant has seldom had such a start.", "Of 161 random states and tops on covered faces, a search twice as long from another seed found one lower by over 0.1 eV for 29 (18%), by 1.12 eV at most, and only a higher one for 25. It found one for 1 of the 2 that had none.", "In 14 random cases with no spin in the narrower cells, VASP's r²SCAN+rVV10 gave the saddles' heights over their two ends within 0.008 eV of this program's on average (1.0% of their mean size), and 0.04 eV at worst."], "outcome": "On the lowest proposed path DFT couldn't converge this step's saddle, so the barrier is only an estimate, which may be too high or too low. The top is no stationary point: DFT relaxed it with its reacting coordinates held where PET-MAD's path was highest, and with springs on any other bond within the adsorbate that was about to part. Its distances from the slab were held too, as a first relaxation slid away from that point or was otherwise unsound. ", "top_above_the_reactants_eV": {"clean": {"rev-vdW-DF2": 0.05, "r²SCAN+rVV10": 0.04, "optB88-vdW": 0.04, "RPBE": -0.04}}, "top_above_the_free_molecule_eV": {"clean": {"rev-vdW-DF2": -2.93, "r²SCAN+rVV10": -2.98, "optB88-vdW": -2.93, "RPBE": -1.41}}, "in_rev-vdW-DF2": {"apart": {"MoBr4*": "no bond to the slab"}, "at_the_top": {"bonds_to_the_slab_Å": {"Mo1–Si(s)": [2.44, 2.49, 2.54, 2.62, 2.67], "Mo1–Mo(s)": [3.06, 3.29], "Br3–Si(s)": [2.3], "Br4–Si(s)": [2.31], "Br4–Mo(s)": [2.8], "Br5–Si(s)": [2.83]}, "own_bonds_Å": {"Mo1–Br2": 2.59, "Mo1–Br3": 2.84, "Mo1–Br4": 3.04, "Mo1–Br5": 2.71}, "bader_charge_e": -1.52, "bader_charges_e": {"Mo1": 0.57, "Br2": -0.55, "Br3": -0.54, "Br4": -0.52, "Br5": -0.49}, "work_function_eV": {"the_layer_alone": 3.76, "with_it": 4.27}, "wavenumbers_cm-1": "54 61 72 83 100 102 118 126 152 158 166 188 194 206 233", "to_the_nearest_spectators_Å": ["Br4–H(l) 2.17", "Br3–H(l) 2.48", "Br5–H(l) 2.58"], "structure_Å": "Mo1 0.00 0.00 0.60; Br2 1.25 0.90 2.69; Br3 -2.12 1.12 2.11; Br4 2.29 -1.84 1.40; Br5 -0.97 -1.84 2.34; Si(s) 0.16 -0.11 -1.93; Mo(s) -0.61 2.28 -1.35; Mo(s) 2.57 -0.91 -1.23; Si(s) -1.65 -1.67 -0.68; Si(s) 1.77 1.49 -0.63; Si(s) -2.25 0.73 -0.15; Si(s) 0.52 -2.30 -0.02; H(l) 4.00 -3.18 1.39; H(l) -4.02 2.56 2.82; H(l) -0.39 -4.35 2.14"}}, "notes": ["MoBr4* is bound differently on the clean face (Mo to 1 Mo and 2 Si; Br to 1 Si (×4)), so the two faces' values are of unlike states.", "Where a top lies below the reactants or the products, the barrier is only the rise to the higher of those.", "In RPBE the reactant lies above the free molecule at this structure, so barriers and rates from that state mean little there."], "doubts": ["Some of these results are doubtful; see the notes after them."], "notes_on_the_results": {"doubts": ["In rev-vdW-DF2 1 of 5 starts of MoBr4* didn't stay as they were. The lowest of those moved an atom of the surface by 1.9 Å, 0.16 eV below the given state, which may be short-lived.", "On PET-MAD 24 of 112 starts of MoBr4* on the clean face broke up, so it may split as it lands. Its state is only the lowest that stayed whole.", "The top, with the layer, moves an atom of the slab by about 1.05 Å, so it doesn't simply lie on the face as that was cut."]}, "run_times": ["a search for a fragment's layers with the learned potential PET-MAD (165 atoms): 3,953 s on 16 vCPUs (AMD EPYC).", "anneals by molecular dynamics, and relaxations with a learned potential, and not DFT (129 atoms): 100 s on one shared H100.", "relaxations with a learned potential, and not DFT (129 atoms): 2 s on one shared H100.", "rev-vdW-DF2 relaxation of a slab in our DFT code, 5 runs (129 atoms): 160 to 220 s each on 16 vCPUs (AMD EPYC).", "rev-vdW-DF2 single point on a slab in our DFT code, with a search for lower electronic states, 3 runs (129 to 134 atoms): 66 to 305 s each on 16 vCPUs (AMD EPYC, Intel Xeon).", "a search for a fragment's poses with the learned potential PET-MAD (89 atoms): 1,270 s on 16 vCPUs (AMD EPYC).", "a search for a step's saddles with the learned potential PET-MAD, 2 runs (89 to 134 atoms): 709 to 2,361 s each on 16 vCPUs (AMD EPYC).", "a search for a fragment's poses among spectators with the learned potential PET-MAD (134 atoms): 2,166 s on 16 vCPUs (Intel Xeon).", "rev-vdW-DF2 search for a saddle and its ends in our DFT code, with the learned potential PET-MAD choosing the steps (134 atoms): 2,305 s on 16 vCPUs (AMD EPYC).", "r²SCAN+rVV10 single point on a slab in our DFT code, with a search for lower electronic states, 2 runs (129 to 134 atoms): 118 to 216 s each on 16 vCPUs (AMD EPYC).", "optB88-vdW single point on a slab in our DFT code, with a search for lower electronic states, 2 runs (129 to 134 atoms): 54 to 65 s each on 16 vCPUs (AMD EPYC).", "RPBE single point on a slab in our DFT code, with a search for lower electronic states, 2 runs (129 to 134 atoms): 35 to 55 s each on 16 vCPUs (AMD EPYC).", "rev-vdW-DF2 relaxation of a held top in our DFT code, with the learned potential PET-MAD choosing the steps (134 atoms): 141 s on 16 vCPUs (AMD EPYC).", "rev-vdW-DF2 force constants of an adsorbate by finite differences in our DFT code (134 atoms): 398 s on 16 vCPUs (AMD EPYC)."]}